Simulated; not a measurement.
{"title": "Selective deposition: Ru(tmm)(CO)₃ [tricarbonyl(trimethylenemethane)ruthenium] on a layer of the inhibitor hexyne [3-hexyne] on amorphous Ta₂O₅ with 4.7 OH per nm²", "layer": {"each_molecule_binds_by": "hexyne + H* → C₆H₁₁*", "molecules_in_the_full_cell": 4, "molecules_per_nm2": 3.1, "note": "The layer is taken as given here, whether or not it would form and last at a process's temperature."}, "notation": "A star marks what is bound to the surface, and an inhibitor's group is written as its formula in square brackets.", "series": [{"series": "Selective deposition: Ru(tmm)(CO)₃ [tricarbonyl(trimethylenemethane)ruthenium] on a layer of hexyne [3-hexyne] on each surface", "what_changes": "the surface"}, {"series": "Selective deposition: each precursor on a layer of hexyne [3-hexyne] on amorphous Ta₂O₅ with 4.7 OH per nm²", "what_changes": "the precursor"}, {"series": "Selective deposition: Ru(tmm)(CO)₃ [tricarbonyl(trimethylenemethane)ruthenium] on a layer of each inhibitor on amorphous Ta₂O₅ with 4.7 OH per nm²", "what_changes": "the inhibitor"}], "method": {"slab": "The slab was cut from a glass that the learned potential PET-MAD-S 1.6 quenched from the melt, and that r²SCAN+rVV10 relaxed to zero stress. Its lower part is held, and carries three split water molecules. That potential placed the water, and annealed the slab, and r²SCAN+rVV10 then chose among several forms. Learned potentials proposed the layer's packing. For this record DFT relaxed all but the 49 held atoms of the slab's 166 (Ta₂₄C₂₄H₅₂O₆₆), in a periodic cell of 11.13 by 11.42 Å at 92° (1.27 nm²) that is 32.5 Å high. Those atoms and that height are the full layer's.", "dft": "Plane-wave PAW DFT, with a cutoff of 540 eV (around which the plane waves fade out), the Γ point alone, Gaussian smearing of 0.01 eV and a dipole correction. Each gas is one molecule in a box, at the same cutoff. Structures were converged on r²SCAN+rVV10's own forces, to 0.05 eV/Å, or at worst 0.1, unless a doubt says otherwise, by our optimiser, in which a learned potential only chooses the next point. Each energy is then a single point with a search for lower electronic states, magnetic ones included. The values in HSE06-D3(BJ), optB88-vdW, rev-vdW-DF2 and ωB97M-V are such single points on r²SCAN+rVV10's structures, and not those methods' own minima or saddles.", "search": "The structures were proposed by the potential PET-MAD (PET-MAD-S 1.6, learned from r²SCAN without spin), with D3(BJ) added. For binding, the whole precursor was dropped on the layer from up to 32 starts, and the lowest were briefly annealed with the layer. A reaction's own start counts as bound too, unless the potential's way in to it has a hump that would hinder it. A lower start behind such a hump is noted, or listed as a reaction if it binds by over 1.8 eV. Each search's energies count from the lowest, in DFT, of a few forms of the layer alone, among them any lower one that it had itself made. These reactions were searched, unless a note says otherwise: the sort that is fastest on the clean face and up to two others, at the roomiest places that the layer leaves, and the likeliest of a few sorts of attack on the inhibitor. For each, the precursor was lowered into the layer from up to 32 starts, held with its bonds half made, and annealed. The lowest structures were climbed to saddles, or scanned along those bonds. Where the top was low, the precursor was also drawn back out by stages, to look for a higher point on its way in. DFT then converged the best path's top and its products, but didn't follow the path between them. A saddle has a negative curvature in DFT along the reacting bonds, and may have soft unstable motions besides. Where none was reached, the top is a structure that springs held, without the springs' energy, which can lie above or below the true saddle. Where the way in has a top too, the values are for the one whose free energy at 500 K is estimated to be higher, and each rate takes whichever is higher by its own method and temperature. Where DFT's top came out low enough for the way in to matter, that way was searched again, and its hump is given if DFT has it over 0.1 eV above the top. A second learned potential also annealed some of the best structures, and its structure is used where DFT found that clearly lower. A lower pose or path, or another reaction altogether, may exist.", "states": "All of these are r²SCAN+rVV10's, unless a key names another method. An atom's number is its place in the cell, and a bonded neighbour is any atom within about 1.3 times the sum of the covalent radii, which at a saddle can be a mere contact. Energies count from the surface before the step, with any arriving gas far away. A slab's gap and edges are those of the whole thin slab at its k-points, surface states and underside included, so they aren't the material's own. The dipole is the whole cell's, and is positive where its positive end is on top. The room above a site is the mean distance to the inhibitors' nearest heavy atom from points 1.5, 3 and 4.5 Å above it, each counted up to 6 Å. Positions are those of the precursor and the atoms that hold it, with the vacuum along +z.", "rates": "Rates are by transition-state theory, from each named method's energies on r²SCAN+rVV10's structures, with a value for each temperature. The spread is the range of the methods' logarithms. rev-vdW-DF2 and optB88-vdW are close kin, so their agreement shows little. Gases are ideal, with their translation, rigid rotation, symmetry number and spin. Calculated vibrations are r²SCAN+rVV10's harmonic ones, of the whole molecule and of the surface's light atoms that it engages. A small imaginary one counts as real, and any under 50 cm⁻¹ is raised to that. Vibrations from the clean face are r²SCAN+rVV10's harmonic ones for the same sort of state without the inhibitor, so they leave out any entropy that crowding takes. Estimated vibrations come from a rule of ours, which turns a gas's rigid motions into soft vibrations and is fitted to calculated ones, so their prefactors are only typical ones. On 919 calculated states, most of them outside that fit, it misses the free energy's thermal part by 12% on average (about 13-fold in a rate at 280 °C), and by far more with bulky ligands, so it's shifted to match a like calculated state where there is one. For a bulky precursor that is bonded or reacting on an insulator's layer, that shift instead comes from fits of ours to how tightly its structure is held, made on about 4,000 calculated states. With each face left out in turn, they miss those states' thermal part by 5% on average (about threefold in a rate at 250 °C). They're less sure in the most crowded states, and at a top that is no saddle. Every site is taken to cover 0.2 nm², to match the calculated one, to ignore its neighbours and to trap each molecule that strikes it while it's empty. Desorption follows from that by detailed balance. “At once” marks a constant over kT/h, about 10¹³ s⁻¹, where this theory fails and no spread is given. A reaction's rate is how fast an unreacted site is converted for good, if that were its only reaction. A product can fall back until its by-product leaves, or until a further step uses it up, which is assumed to take a second. Only the time that a site spends unreacted is counted, so a rate can exceed that step's. The rate includes the wait for a molecule, so it can't exceed the collisions, and methods that all reach that limit may still differ on the barrier. Tunnelling, other conformers and a weakly bound molecule's free gliding are left out, so the spread isn't the whole error. These are single steps on an ideal face, and not rates of growth."}, "known_errors": ["This method's transition states missed our check against measurements: r²SCAN+rVV10 put 18 of 19, mostly of small molecules on silicon and metals, lower against the gas than experiments do, and was off by 0.38 eV on average (76% of their mean size, or 3.7 decades in a rate at 250 °C), and rev-vdW-DF2 by 0.30 eV (59%). A second check judged r²SCAN+rVV10's mean errors by pass marks that we fixed beforehand. Its measurements are mostly of small molecules, and its desorptions mostly of weakly bound ones, near 200 K. The 55 free-energy barriers to desorption from metals were 22% off, mostly too high, which passes, but is no better than guessing one value for all (rev-vdW-DF2 was 30% off, mostly too low, and misses). Without Au and Ag r²SCAN+rVV10's error is 32%, which would miss. The 31 on bare oxides and graphite were 18% off, which passes (rev-vdW-DF2 was 29% off, and misses). The 20 prefactors of desorption were 1.5 decades off, mostly too high, which only just passes, but is no better than guessing one value for all. The 16 free-energy barriers to a first reaction on metals were 26% off, mostly too low, which misses (rev-vdW-DF2 was 26% off, mostly too low, and misses). The 14 free-energy barriers to a layer's decomposition on metals were 51% off, mostly too high, which misses, and is no better than guessing one value for all (rev-vdW-DF2 was 50% off, and misses). The worst was four times too high, in a perfect layer that left its fragments no free site, and 3 more layers gave no value. The 10 chances that a precursor reacts at a collision were 4.2 decades off, too high in 8, which misses, and is no better than guessing one value for all (rev-vdW-DF2 was 4.0 decades off, too high in 8, and misses). About half of those references are our estimates from the dose that saturates a face, whereas the calculation is for its best site. The 12 chances that H₂ or CH₄ reacts at a collision with a metal were 1.6 decades off, too high in 12, which passes (rev-vdW-DF2 was 1.0 decades off, too high in 10, and passes). The 43 full layers' densities were 27% off, which misses. On metals the outcome was right for 42 of 43 molecules that react on heating, and 18 of 27 that leave whole, which misses. Another 5 of its slowest cases hadn't ended. No rate was checked for a precursor of Mo, Ru or Hf, on a native oxide, or for any precursor on a layer.", "The layer is one packing in a small periodic cell, on an ideal slab, and a missing molecule repeats in every cell. A real layer has a range of gaps, and boundaries and dirt, and can spread aside to make room. A co-reactant can also change it, as by hydrolysing a silane's remaining ligands. So these numbers don't say whether a real film grows. No barrier in a layer has been checked against a measurement.", "Forty cases on layers were searched again, from another seed and with twice the effort. In r²SCAN+rVV10, 76 bound states moved by 0.06 eV on average (5% of the binding), and three were lower by 0.2 to 0.9 eV. 126 reactions' tops moved by 0.15 eV (13% of their mean distance from the gas's level): 12 were lower by 0.2 to 1.3 eV, and 14 higher by 0.2 to 1.0. So the fastest rate at 250 °C moved over a hundredfold on 17 of 75 faces. Both searches share their potentials and their rules for sites, and can miss the same path.", "Outside the rates, energies are electronic ones, extrapolated to no smearing, with no zero-point, thermal or entropy terms and no spin–orbit coupling. They hold for this slab and coverage, and the slab's size wasn't varied for this case.", "These are calculated steps on ideal slabs, and no forecast of whether or where a film grows, even where the methods agree. A rule that we built on such steps called 22 of 50 published cases of selective deposition rightly (44%), where always saying “no selectivity” gets 25.", "The Ta₂O₅ slab isn't in its lowest form. The values here count from the slab as it was prepared, unless they say otherwise."], "doubts": ["This is one patch of 1.3 nm² of one glass, whose sites differ from each other and from other patches'."], "on_the_full_layer": {"the_layer_alone": {"room_above_the_roomiest_site_Å": 2.7, "gap_eV": {"r²SCAN+rVV10": 2.2, "HSE06-D3(BJ)": 2.99}, "band_edges_from_the_vacuum_eV": {"r²SCAN+rVV10": {"highest_filled": -4.74, "lowest_empty": -2.55}, "HSE06-D3(BJ)": {"highest_filled": -5.24, "lowest_empty": -2.24}}, "dipole_e_Å": 0.6}, "binding": {"value": {"quantity": "adsorption energy of the whole precursor, which is negative where it binds", "eV": {"r²SCAN+rVV10": -0.64, "HSE06-D3(BJ)": -0.58, "optB88-vdW": -0.76, "rev-vdW-DF2": -0.48, "ωB97M-V": -0.7}, "agreement": "The slab's 5 methods with dispersion agree on the sign, and span 0.28 eV, or 44% of r²SCAN+rVV10's value."}, "held_by": "no bond or hydrogen bond, going by distances", "shortest_distances_Å": {"its H to an inhibitor's H": 2.29}, "height_of_its_Ru_above_the_undisturbed_layer's_highest_heavy_atom_Å": 0.9, "bader_charge_of_the_bound_molecule_e": -0.02}, "reactions": [{"sort": "addition of the face's O–H to its tmm ligand and its Ru", "equation": "O–H* + Ru(tmm)(CO)₃ → O–Ru(CO)₃(tmm·H)*"}, {"sort": "loss of its CO to the gas", "equation": "Ru(tmm)(CO)₃ → Ru(tmm)(CO)₂* + CO"}], "not_searched": ["No attack on the inhibitor was searched, since none of the usual sorts suits it and this precursor."], "rates": {"celsius": [150, 250, 350], "gas_pressure_Pa": 10, "log10_collisions_with_a_site_per_second": [4.2, 4.2, 4.1], "the_whole_molecule": {"vibrations": "estimated", "entropy_of_adsorption_J_per_mol_K_at_250_C_and_1_bar": -184, "desorption": {"log10_prefactor_per_second_at_250_C": 17.6, "arrhenius_activation_energy_eV_at_250_C": {"r²SCAN+rVV10": 0.52, "optB88-vdW": 0.65, "ωB97M-V": 0.59}, "log10_rate_constant_per_second": {"r²SCAN+rVV10": [11.3, 12.5, "at once"], "rev-vdW-DF2": ["at once", "at once", "at once"], "optB88-vdW": [9.8, 11.3, 12.3], "HSE06-D3(BJ)": [12.0, "at once", "at once"], "ωB97M-V": [10.5, 11.9, 12.8]}}, "log10_share_of_sites_taken_if_it_did_not_react": {"r²SCAN+rVV10": [-7.1, -8.3, -9.2], "rev-vdW-DF2": [-8.9, -9.8, -10.4], "optB88-vdW": [-5.6, -7.1, -8.2], "HSE06-D3(BJ)": [-7.8, -8.9, -9.7], "ωB97M-V": [-6.3, -7.7, -8.6], "spread": [3.3, 2.7, 2.2]}}, "reactions": [{"equation": "O–H* + Ru(tmm)(CO)₃ → O–Ru(CO)₃(tmm·H)*"}, {"equation": "Ru(tmm)(CO)₃ → Ru(tmm)(CO)₂* + CO"}]}}, "on_the_layer_with_one_molecule_missing": {"the_layer_alone": {"room_above_the_roomiest_site_Å": 4.0, "gap_eV": {"r²SCAN+rVV10": 2.17, "HSE06-D3(BJ)": 2.95}, "band_edges_from_the_vacuum_eV": {"r²SCAN+rVV10": {"highest_filled": -4.79, "lowest_empty": -2.62}, "HSE06-D3(BJ)": {"highest_filled": -5.27, "lowest_empty": -2.32}}, "dipole_e_Å": 0.56}, "binding": {"value": {"quantity": "adsorption energy of the whole precursor, which is negative where it binds", "eV": {"r²SCAN+rVV10": -0.72, "HSE06-D3(BJ)": -0.8, "optB88-vdW": -0.94, "rev-vdW-DF2": -0.65}, "agreement": "The slab's 4 methods with dispersion agree on the sign, and span 0.29 eV, or 40% of r²SCAN+rVV10's value."}, "held_by": "hydrogen bonding of its O to the face's H", "shortest_distances_Å": {"its O to the face's H": 2.06}, "height_of_its_Ru_above_the_undisturbed_layer's_highest_heavy_atom_Å": -0.5, "bader_charge_of_the_bound_molecule_e": 0.01}, "reactions": [{"sort": "addition of the face's O–H to its tmm ligand and its Ru", "equation": "O–H* + Ru(tmm)(CO)₃ → O–Ru(CO)₃(tmm·H)*"}, {"sort": "loss of its CO to the gas", "equation": "Ru(tmm)(CO)₃ → Ru(tmm)(CO)₂* + CO", "outcome": "DFT converged a saddle, which in the learned potential leads from the whole precursor to the products. On the way in between the inhibitors, the potential found no hump that lay above both its own top of the reaction and a level 1.1 eV under the gas.", "values": [{"quantity": "energy of the saddle, from the layer and the gas apart", "eV": {"r²SCAN+rVV10": 1.08, "HSE06-D3(BJ)": 1.1, "optB88-vdW": 0.74, "rev-vdW-DF2": 1.14}, "agreement": "The slab's 4 methods with dispersion agree on the sign, and span 0.40 eV, or 37% of r²SCAN+rVV10's value."}, {"quantity": "barrier, from the bound precursor to the saddle", "eV": {"r²SCAN+rVV10": 1.8, "HSE06-D3(BJ)": 1.9, "optB88-vdW": 1.68, "rev-vdW-DF2": 1.79}, "agreement": "The slab's 4 methods with dispersion span 0.22 eV, or 12% of r²SCAN+rVV10's value."}, {"quantity": "that top less the same reaction's on the clean face, each from its own reactants apart, in its own cell and at its own best site, which needn't be the same one", "eV": {"r²SCAN+rVV10": 0.39, "HSE06-D3(BJ)": 0.45, "optB88-vdW": 0.2, "rev-vdW-DF2": 0.26}, "agreement": "The slab's 4 methods with dispersion agree on the sign, and span 0.25 eV, or 64% of r²SCAN+rVV10's value."}, {"quantity": "reaction energy with all the products on the surface, from the layer and the gas apart", "eV": {"r²SCAN+rVV10": 0.71, "HSE06-D3(BJ)": 0.72, "optB88-vdW": 0.4, "rev-vdW-DF2": 0.82}, "agreement": "The slab's 4 methods with dispersion agree on the sign, and span 0.42 eV, or 59% of r²SCAN+rVV10's value."}, {"quantity": "reaction energy with its last product in the gas, from the layer and the gas apart", "eV": {"r²SCAN+rVV10": 1.05, "HSE06-D3(BJ)": 1.03, "optB88-vdW": 0.79, "rev-vdW-DF2": 1.09}, "agreement": "The slab's 4 methods with dispersion agree on the sign, and span 0.30 eV, or 29% of r²SCAN+rVV10's value."}], "states": [{"state": "the reaction's top", "energy_eV": 1.08, "lengths_Å": {"Ru151–O82": 2.75, "Ru151–C162": 2.78}, "height_of_its_Ru_above_the_undisturbed_layer's_highest_heavy_atom_Å": -0.7, "bonded_neighbours_Å": {"O82": "H97 0.97, Ta72 1.91", "Ru151": "C164 1.87, C166 1.89, C153 2.08, C155 2.13, C152 2.27, C154 2.29", "C162": "O163 1.13"}, "bader_charges_e": {"O82": -1.21, "Ru151": 0.85, "C162": 1.13}, "gap_eV": {"r²SCAN+rVV10": 1.98, "HSE06-D3(BJ)": 2.83}, "dipole_e_Å": 0.4}, {"state": "the products on the surface", "energy_eV": 0.71, "lengths_Å": {"Ru151–O82": 2.3, "Ru151–C162": 3.67}, "height_of_its_Ru_above_the_undisturbed_layer's_highest_heavy_atom_Å": -1.0, "bonded_neighbours_Å": {"O82": "H97 0.98, Ta72 1.94, Ru151 2.30", "Ru151": "C164 1.87, C166 1.89, C153 2.07, C155 2.15, C152 2.24, C154 2.25, O82 2.30", "C162": "O163 1.13"}, "bader_charges_e": {"O82": -1.22, "Ru151": 0.9, "C162": 1.19}, "gap_eV": {"r²SCAN+rVV10": 2.07, "HSE06-D3(BJ)": 2.83}, "dipole_e_Å": 0.22}, {"state": "the surface without what leaves", "energy_eV": 1.05, "lengths_Å": {"Ru151–O82": 2.3}, "height_of_its_Ru_above_the_undisturbed_layer's_highest_heavy_atom_Å": -1.1, "bonded_neighbours_Å": {"O82": "H97 0.97, Ta72 1.94, Ru151 2.30", "Ru151": "C164 1.87, C166 1.88, C153 2.07, C155 2.15, C152 2.24, C154 2.25, O82 2.30"}, "bader_charges_e": {"O82": -1.21, "Ru151": 0.9}, "gap_eV": {"r²SCAN+rVV10": 2.08, "HSE06-D3(BJ)": 2.83}, "dipole_e_Å": 0.2}]}], "not_searched": ["No attack on the inhibitor was searched, since none of the usual sorts suits it and this precursor."], "rates": {"celsius": [150, 250, 350], "gas_pressure_Pa": 10, "log10_collisions_with_a_site_per_second": [4.2, 4.2, 4.1], "the_whole_molecule": {"vibrations": "estimated", "entropy_of_adsorption_J_per_mol_K_at_250_C_and_1_bar": -184, "desorption": {"log10_prefactor_per_second_at_250_C": 17.6, "arrhenius_activation_energy_eV_at_250_C": {"r²SCAN+rVV10": 0.61, "rev-vdW-DF2": 0.54, "optB88-vdW": 0.82, "HSE06-D3(BJ)": 0.69}, "log10_rate_constant_per_second": {"r²SCAN+rVV10": [10.3, 11.7, 12.6], "rev-vdW-DF2": [11.1, 12.4, "at once"], "optB88-vdW": [7.7, 9.6, 10.9], "HSE06-D3(BJ)": [9.3, 10.9, 12.0], "spread": [3.4, 2.8, null]}}, "log10_share_of_sites_taken_if_it_did_not_react": {"r²SCAN+rVV10": [-6.1, -7.5, -8.5], "rev-vdW-DF2": [-6.9, -8.2, -9.0], "optB88-vdW": [-3.5, -5.5, -6.7], "HSE06-D3(BJ)": [-5.1, -6.8, -7.8], "spread": [3.4, 2.7, 2.3]}}, "reactions": [{"equation": "O–H* + Ru(tmm)(CO)₃ → O–Ru(CO)₃(tmm·H)*"}, {"equation": "Ru(tmm)(CO)₃ → Ru(tmm)(CO)₂* + CO", "vibrations": "estimated", "over_its_transition_state_from_the_bound_molecule": {"log10_prefactor_per_second_at_250_C": 13.3, "log10_rate_constant_per_second": {"r²SCAN+rVV10": [-7.8, -3.8, -1.0], "rev-vdW-DF2": [-7.7, -3.7, -1.0], "optB88-vdW": [-6.4, -2.6, -0.1], "HSE06-D3(BJ)": [-8.9, -4.7, -1.8], "spread": [2.5, 2.1, 1.7]}}, "log10_rate_per_site_per_second_if_it_were_the_only_reaction": {"r²SCAN+rVV10": [-13.9, -11.3, -9.5], "rev-vdW-DF2": [-14.6, -11.9, -10.0], "optB88-vdW": [-9.9, -8.1, -6.8], "HSE06-D3(BJ)": [-14.1, -11.5, -9.7], "spread": [4.7, 3.8, 3.2]}}]}}, "run_times": ["annealing of the layer with the learned potential PET-MAD and D3(BJ), 2 runs (150 to 166 atoms): 351 to 635 s each on 16 vCPUs (Intel Xeon).", "search for the precursor's poses on the layer with the learned potential PET-MAD and D3(BJ), 2 runs (167 to 183 atoms): 1,333 to 1,379 s each on 16 vCPUs (AMD EPYC).", "search for the precursor's reaction in the layer with the learned potential PET-MAD and D3(BJ), 4 runs (167 to 183 atoms): 3,466 to 4,031 s each on 16 vCPUs (AMD EPYC, Intel Xeon).", "r²SCAN+rVV10 relaxation of a molecule in the DFT code, with the learned potential PET-MAD choosing the steps, 2 runs (2 to 17 atoms): 14 to 42 s each on 8 vCPUs (AMD EPYC).", "r²SCAN+rVV10 single point of a molecule in the DFT code, with a search for lower electronic states, 2 runs (2 to 17 atoms): 18 to 45 s each on 8 vCPUs (AMD EPYC).", "r²SCAN+rVV10 relaxation, with the learned potential PET-MAD choosing the steps, 22 runs (150 to 183 atoms): 30 to 416 s each on 16 vCPUs (AMD EPYC, Intel Xeon).", "anneals by molecular dynamics, and relaxations with a learned potential, and not DFT, 7 runs (167 to 183 atoms): 142 to 174 s each on one shared H100.", "r²SCAN+rVV10 single point, with a search for lower electronic states, 14 runs (150 to 183 atoms): 201 to 490 s each on 16 vCPUs (AMD EPYC, Intel Xeon).", "r²SCAN+rVV10 search for a saddle in the DFT code, with the learned potential PET-MAD choosing the steps, 8 runs (167 to 183 atoms): 139 to 1,564 s each on 16 vCPUs (AMD EPYC, Intel Xeon).", "rev-vdW-DF2 single point, with a search for lower electronic states, 2 runs (150 to 166 atoms): 85 to 223 s each on 16 vCPUs (AMD EPYC, Intel Xeon).", "optB88-vdW single point, with a search for lower electronic states, 2 runs (150 to 166 atoms): 61 to 93 s each on 16 vCPUs (AMD EPYC).", "HSE06-D3(BJ) single point, with a search for lower electronic states, 2 runs (150 to 166 atoms): 755 to 812 s each on 16 vCPUs (Intel Xeon).", "ωB97M-V single point, with a search for lower electronic states (166 atoms): 2,977 s on 16 vCPUs (Intel Xeon).", "rev-vdW-DF2 single point of a molecule in the DFT code, with a search for lower electronic states, 2 runs (2 to 17 atoms): 12 to 36 s each on 8 vCPUs (AMD EPYC).", "optB88-vdW single point of a molecule in the DFT code, with a search for lower electronic states, 2 runs (2 to 17 atoms): 10 to 38 s each on 8 vCPUs (AMD EPYC).", "HSE06-D3(BJ) single point of a molecule in the DFT code, with a search for lower electronic states (17 atoms): 16 s on one H200.", "ωB97M-V single point of a molecule in the DFT code, with a search for lower electronic states (17 atoms): 24 s on one H200.", "HSE06-D3(BJ) single point of a molecule in the DFT code, with a search for lower electronic states (2 atoms): 11 s on 8 vCPUs (AMD EPYC).", "ωB97M-V single point of a molecule in the DFT code, with a search for lower electronic states (2 atoms): 28 s on 8 vCPUs (AMD EPYC).", "rev-vdW-DF2 single points on 6 structures in the DFT code, with a search for lower electronic states, 2 runs (167 to 183 atoms): 403 to 571 s each on 16 vCPUs (AMD EPYC, Intel Xeon).", "optB88-vdW single points on 6 structures in the DFT code, with a search for lower electronic states, 2 runs (167 to 183 atoms): 413 to 852 s each on 16 vCPUs (AMD EPYC).", "HSE06-D3(BJ) single points on 6 structures in the DFT code, with a search for lower electronic states, 2 runs (167 to 183 atoms): 3,635 to 4,366 s each on 16 vCPUs (AMD EPYC).", "ωB97M-V single points on 6 structures in the DFT code, with a search for lower electronic states (183 atoms): 34,274 s on 16 vCPUs (Intel Xeon).", "r²SCAN+rVV10 force constants by finite differences in the DFT code, 3 runs (150 to 167 atoms): 231 to 939 s each on 16 vCPUs (AMD EPYC).", "r²SCAN+rVV10 force constants by finite differences in the DFT code (17 atoms): 810 s on 8 vCPUs (AMD EPYC).", "search for the precursor's way in between the inhibitors with the learned potential PET-MAD and D3(BJ) (183 atoms): 634 s on 16 vCPUs (AMD EPYC)."]}